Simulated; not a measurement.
{"property": "the equilibrium shape of a monolayer island, and the repulsion between steps, from series of vicinal faces", "crystal": "hcp Co", "terrace": "(10-10)", "series": ["Steps on Co(10-10), by the step's direction"], "method": "Plane-wave PAW DFT in VASP 6.6.1, in r²SCAN+rVV10, PBEsol, RPBE and LDA, with the dataset Co (made for PBE), a cutoff of 400 eV and 0.3 eV of first-order Methfessel–Paxton smearing, from which the energies are extrapolated to none. In rVV10, b is 11.95. PBEsol relaxed the atoms, keeping their symmetry, until no force passed 0.010 eV/Å, with rough real-space projectors and 16 to 48 k-points in the whole zone. Each method's energy is a single point on that structure, stretched to the method's own bulk lattice, on 72 to 224 k-points in PBEsol and as dense a mesh in the others. Each slab's energy includes a small correction for the truncation of its Ewald sum. The runs began ferromagnetic, with collinear spins. There is no spin–orbit, zero-point or thermal term. No reconstruction was tried, though some real faces and edges have one. The slabs are about 18 Å thick.", "definitions": "A step's energy is that of a vicinal face, which is a regular staircase of steps one layer high, less that of its terraces, from flat slabs, for each length of step. Where an edge can end in several ways the lowest counts. Elastic and dipolar forces between steps add a strength over the squared width to the lone step's energy. The fit takes that form. Its ± adds in quadrature its standard error, from few points, and its change when the terraces' energy comes from the two flat slabs of the nearest thicknesses in place of a line through all. It leaves out other errors that the points share. These terraces are narrow, and electronic interactions, which can have either sign, may outweigh that term, so a strength isn't resolved if it's within about three errors of zero, or if the energies change little more with the width than in the numerical checks. The ratios and the shape use each step's widest terraces, and not the fit. The shape is Wulff's construction for a large island one layer high at 0 K, from these directions alone. At real temperatures kinks round its corners.", "known_errors": "This method missed our check against eight ratios of step energies from measured island shapes, which are at finite temperature. r²SCAN+rVV10's median error was 14% (PBEsol 12%, LDA 10%, RPBE 21%), against our mark of 5%, and 15% for guessing that all steps are alike. It was within 7% on Cu(111), Cu(100), Al(111) and Pb(111), and 22% high on Pt(111). Those figures are for Al's first slabs, which were 18 Å thick. At 24 Å, with a denser k-mesh and wider smearing, r²SCAN+rVV10's ratio for Al(111) goes from 3% low to 7% low, which puts the wrong step lowest. In PBEsol tests, steps' energies on Cu(111), Cu(100), Ru(0001), Mo(110) and Ir(111) stayed within ±1.5% in slabs 16 to 24 Å thick. Al's were up to 17% higher at 18 Å than at 24 Å with a denser k-mesh and wider smearing. From 24 to 36 Å, four of Al's then stayed within ±3%. One on Ir(110) varied by ±9% from 18 to 30 Å, one on Pb(100) by ±10% from 18 to 24 Å, and one on Pb(111) by ±13% from 18 to 36 Å. On wide terraces of Cu and Ag, a k-mesh 1.7 times as dense each way moved them by 1 to 3%. So a ratio within about 5% of one isn't resolved. For cobalt, r²SCAN+rVV10 may be unreliable. Unlike PBEsol, RPBE and the LDA, it puts the fcc crystal below the hcp one in our runs, and its energies of steps on fcc Co(100) are 53 to 71% above PBEsol's.", "steps": {"the step along [-12-10]": {"vicinal_faces": ["(20-21)", "(30-31)", "(40-41)"], "terraces'_widths_in_PBEsol_ang": [7.9, 11.9, 15.8], "energies_meV_per_ang": {"r²SCAN+rVV10": [129.4, 129.6, 131.8], "PBEsol": [130.7, 129.8, 130.5], "RPBE": [107.1, 106.5, 106.4], "LDA": [138.7, 137.5, 137.6]}, "each_one's_largest_change_in_PBEsol_on_a_thinner_slab_or_a_coarser_k_mesh_meV_per_ang": [0.9, 0.6, 2.1], "fitted_lone_step's_energy_meV_per_ang": {"r²SCAN+rVV10": "131.7 ± 2.4", "PBEsol": "130.0 ± 1.9", "RPBE": "106.1 ± 1.1", "LDA": "137.0 ± 1.4"}, "fitted_strength_of_repulsion_meV_ang": {"r²SCAN+rVV10": "-165 ± 161", "PBEsol": "38 ± 91", "RPBE": "62 ± 42", "LDA": "98 ± 62"}, "sides_that_symmetry_makes_alike": 2, "share_of_the_island's_outline_percent": {"r²SCAN+rVV10": 48, "PBEsol": 55, "RPBE": 53, "LDA": 57}}, "the step along [0001]": {"vicinal_faces": ["(2-1-10)", "(3-1-20)", "(4-1-30)", "(6-1-50)"], "terraces'_widths_in_PBEsol_ang": [3.7, 6.1, 8.6, 13.5], "energies_meV_per_ang": {"r²SCAN+rVV10": [124.5, 119.7, 123.3, 123.8], "PBEsol": [162.5, 161.8, 161.6, 159.1], "RPBE": [121.4, 119.7, 121.2, 119.4], "LDA": [182.0, 180.7, 180.8, 178.8]}, "each_one's_largest_change_in_PBEsol_on_a_thinner_slab_or_a_coarser_k_mesh_meV_per_ang": [2.0, 1.5, 0.5, 0.7], "fitted_lone_step's_energy_meV_per_ang": {"r²SCAN+rVV10": "122.3 ± 2.2", "PBEsol": "160.1 ± 1.5", "RPBE": "119.8 ± 1.0", "LDA": "179.5 ± 1.0"}, "fitted_strength_of_repulsion_meV_ang": {"r²SCAN+rVV10": "19 ± 50", "PBEsol": "36 ± 26", "RPBE": "22 ± 21", "LDA": "35 ± 18"}, "sides_that_symmetry_makes_alike": 2, "share_of_the_island's_outline_percent": {"r²SCAN+rVV10": 52, "PBEsol": 45, "RPBE": 47, "LDA": 43}}}, "lowest_step": {"r²SCAN+rVV10": "the step along [0001]", "PBEsol": "the step along [-12-10]", "RPBE": "the step along [-12-10]", "LDA": "the step along [-12-10]"}, "ratios_of_energies_to_that_of_the step along [-12-10]": {"the step along [0001]": {"r²SCAN+rVV10": 0.94, "PBEsol": 1.22, "RPBE": 1.12, "LDA": 1.3}}, "island's_greatest_width_divided_by_its_least": {"r²SCAN+rVV10": 1.46, "PBEsol": 1.58, "RPBE": 1.5, "LDA": 1.64}, "bulk_lattices_ang": {"r²SCAN+rVV10": {"a": 2.465, "c": 4.004}, "PBEsol": {"a": 2.454, "c": 3.961}, "RPBE": {"a": 2.514, "c": 4.067}, "LDA": {"a": 2.43, "c": 3.918}}, "bulk_moments_muB": {"r²SCAN+rVV10": 1.8, "PBEsol": 1.59, "RPBE": 1.66, "LDA": 1.51}, "run_times": ["r²SCAN+rVV10 fit of a bulk lattice, in VASP (2 atoms): 2,502 s on 16 vCPUs (AMD EPYC).", "PBEsol fit of a bulk lattice, in VASP (2 atoms): 775 s on 16 vCPUs (AMD EPYC).", "RPBE fit of a bulk lattice, in VASP (2 atoms): 839 s on 16 vCPUs (AMD EPYC).", "LDA fit of a bulk lattice, in VASP (2 atoms): 757 s on 16 vCPUs (AMD EPYC).", "PBEsol relaxation of a slab, in VASP, 20 runs (34 to 94 atoms): 898 to 7,284 s each on 32 vCPUs (AMD EPYC).", "r²SCAN+rVV10 single point of a slab, in VASP, 13 runs (24 to 94 atoms): 5,352 to 43,493 s each on 32 vCPUs (AMD EPYC).", "PBEsol relaxation of a slab, in VASP, 17 runs (8 to 30 atoms): 480 to 14,269 s each on 16 vCPUs (AMD EPYC, Intel Xeon).", "r²SCAN+rVV10 single point of a slab, in VASP, 10 runs (8 to 26 atoms): 2,505 to 25,838 s each on 16 vCPUs (AMD EPYC, Intel Xeon).", "PBEsol relaxation of a slab, in VASP, which ended unfinished (22 atoms): 7,482 s on 16 vCPUs (AMD EPYC).", "single point of a slab in VASP, with no result as it passed its time limit: 36,004 s on 16 vCPUs (AMD EPYC).", "PBEsol single point of a slab, in VASP, 32 runs (34 to 94 atoms): 1,062 to 23,172 s each on 32 vCPUs (AMD EPYC, Intel Xeon).", "PBEsol single point of a slab, in VASP, 19 runs (8 to 30 atoms): 852 to 23,743 s each on 16 vCPUs (AMD EPYC, Intel Xeon).", "RPBE single point of a slab, in VASP, 12 runs (34 to 94 atoms): 2,058 to 25,535 s each on 32 vCPUs (AMD EPYC, Intel Xeon).", "RPBE single point of a slab, in VASP, 11 runs (8 to 26 atoms): 1,079 to 11,704 s each on 16 vCPUs (AMD EPYC, Intel Xeon).", "LDA single point of a slab, in VASP, 12 runs (34 to 94 atoms): 2,155 to 23,049 s each on 32 vCPUs (AMD EPYC, Intel Xeon).", "LDA single point of a slab, in VASP, 17 runs (8 to 26 atoms): 778 to 13,845 s each on 16 vCPUs (AMD EPYC, Intel Xeon).", "PBEsol relaxation of a slab, in VASP, which ended unfinished, 2 runs (94 atoms): 7,261 to 7,476 s each on 32 vCPUs (AMD EPYC)."]}